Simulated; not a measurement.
{"formula": "NH4VO2(SO4)·3H2O", "space_group": "P2_1", "property": "Seebeck coefficient against doping and temperature", "of": {"carriers": "electrons"}, "method": {"name": "Boltzmann equation at a constant relaxation time, on HSE06's bands with spin–orbit coupling, as our own script fitted them to its levels and r²SCAN's", "program": "The DFT code and BoltzTraP2 26.3.1", "known_error": "In our only tests with gaps over 1 eV in r²SCAN, on three oxides and TiCoSb, whose gaps reach 2.2 eV, it fell short of all 14 measured coefficients, typically by a third. Our checks add no k-points between the lines that a note describes, so a value can occasionally be off by several times what they show, above all where many bands cross near an edge, as in a supercell."}, "notes": ["Each mass is that of one parabolic band with as many electrons and the same conductivity or Seebeck coefficient.", "While one sign of carrier conducts, the coefficient depends on how the relaxation time changes with energy, and not on its length. The second set of values has scattering in proportion to the density of states, which in doped crystals missed measurements by more, nearly always falling short, and sometimes had the wrong sign.", "Doping only moves the Fermi level in the static crystal's bands, which is crude at 10²¹ per cm³. Phonon drag and polarons are left out, and whether the crystal can be so doped or so heated isn't calculated.", "The remaining notes are on the crystal's structure and ground state.", "In our tests on thirteen oxides of pentavalent V, the gap in r²SCAN was from 13% narrower than the measured one to 30% wider, and more often wider."], "caution": "Some of these results are doubtful; see the notes after them.", "values": {"net_doping_per_cm3": [1e+18, 1e+19, 1e+20, 1e+21], "seebeck_coefficient_microvolt_per_K": {"300 K": [-747, -549, -351, -155], "600 K": [-789, -591, -392, -190], "900 K": [-801, -602, -403, -199]}, "seebeck_coefficient_with_scattering_by_density_of_states_microvolt_per_K": {"300 K": [-734, -536, -340, -157], "600 K": [-797, -598, -400, -201], "900 K": [-809, -610, -412, -208]}, "seebeck_coefficient_by_axis_microvolt_per_K": {"best conducting": {"300 K": [-753, -554, -356, -160], "600 K": [-794, -595, -396, -194], "900 K": [-803, -605, -406, -201]}, "second": {"300 K": [-717, -519, -320, -116], "600 K": [-754, -556, -357, -154], "900 K": [-775, -576, -378, -175]}, "third": {"300 K": [-686, -488, -289, -92], "600 K": [-730, -532, -333, null], "900 K": [null, null, null, null]}}, "conductivity_over_relaxation_time_1e18_per_ohm_m_s": {"300 K": [0.0055, 0.055, 0.55, 5.3], "600 K": [0.0049, 0.049, 0.49, 4.7], "900 K": [0.0043, 0.043, 0.42, 4.1]}, "conductivity_over_relaxation_time_by_axis_1e18_per_ohm_m_s": {"best conducting": {"300 K": [0.014, 0.14, 1.4, 14], "600 K": [0.013, 0.13, 1.3, 13], "900 K": [0.012, 0.12, 1.2, 11]}, "second": {"300 K": [0.0016, 0.016, 0.16, 1.4], "600 K": [0.0011, 0.011, 0.11, 0.95], "900 K": [0.00083, 0.0083, 0.082, 0.73]}, "third": {"300 K": [0.00057, 0.0057, 0.055, 0.39], "600 K": [0.00031, 0.0031, 0.03, null], "900 K": [null, null, null, null]}}, "fermi_level_above_the_conduction_band_bottom_eV": {"300 K": [-0.17, -0.11, -0.04, 0.03], "600 K": [-0.38, -0.26, -0.14, 0.0], "900 K": [-0.6, -0.42, -0.24, -0.05]}, "conductivity_mass_in_electron_masses": {"300 K": [5.1, 5.1, 5.1, 5.3], "600 K": [5.7, 5.7, 5.7, 5.9], "900 K": [6.6, 6.6, 6.6, 6.9]}, "seebeck_mass_in_electron_masses": {"300 K": [7.1, 7.1, 7.1, 6.4], "600 K": [4.9, 4.9, 4.9, 4.4], "900 K": [3.6, 3.6, 3.6, 3.2]}, "highest_power_factor_over_relaxation_time_1e10_W_per_m_K2_s": {"300 K": 13, "600 K": 17, "900 K": 16}, "doping_at_that_power_factor_per_cm3": {"300 K": 8e+20, "600 K": 1e+21, "900 K": 1e+21}, "seebeck_coefficient_at_that_power_factor_microvolt_per_K": {"300 K": -171, "600 K": -190, "900 K": -199}, "gap_of_these_bands_eV": 4.67}, "structure": {"cell": {"a": 6.178, "b": 9.669, "c": 6.612, "beta": 108.3}, "sites": [["N", "2a", 0.1908, 0.0016, 0.1738], ["H", "2a", 0.0385, 0.1192, 0.6603], ["H", "2a", 0.0696, 0.0027, 0.2502], ["H", "2a", 0.1151, 0.0212, 0.0144], ["H", "2a", 0.1827, 0.6218, 0.2595], ["H", "2a", 0.275, 0.5682, 0.6922], ["H", "2a", 0.267, 0.9056, 0.1914], ["H", "2a", 0.3123, 0.435, 0.8247], ["H", "2a", 0.3086, 0.0774, 0.2343], ["H", "2a", 0.382, 0.6977, 0.0668], ["H", "2a", 0.4698, 0.2083, 0.6978], ["V", "2a", 0.1179, 0.35, 0.3844], ["S", "2a", 0.4213, 0.8591, 0.7274], ["O", "2a", 0.0389, 0.2911, 0.146], ["O", "2a", 0.0564, 0.5627, 0.2754], ["O", "2a", 0.1862, 0.2114, 0.5369], ["O", "2a", 0.1831, 0.8819, 0.5794], ["O", "2a", 0.2119, 0.4754, 0.6931], ["O", "2a", 0.3737, 0.7213, 0.2069], ["O", "2a", 0.4342, 0.4029, 0.407], ["O", "2a", 0.4539, 0.7116, 0.7806], ["O", "2a", 0.4668, 0.9459, 0.9149]], "relaxed_in": "r²SCAN+rVV10", "starting_structure": "a calculated one from the Materials Project"}, "ground_state": {"method": "r²SCAN+rVV10", "program": "dft", "energy_above_hull_meV_per_atom": 10, "magnetic_order": "none"}, "notes_on_the_results": {"notes": ["The electrons are so heavy that they may hop rather than move in bands, which the calculation assumes.", "The bands are r²SCAN's, corrected by a fit to HSE06's own levels at 37 k-points. Near the edges the fit misses a point that is left out of it by about 2 meV, on average.", "The bands have a gap of 4.67 eV, against a gap of 3.30 eV in r²SCAN with spin–orbit coupling.", "Within 0.3 eV of their bottom, the conduction bands have minima at the zone-boundary point k = (0.5, 0, 0) (one valley) and at the zone-boundary point k = (0.5, 0.5, 0) (one valley, 0.03 eV higher). Here k is in the reciprocal axes of the conventional cell. Valleys with a barrier of under 15 meV between them count as one. Where two bands cross, the interpolation can make the crossing look like a valley.", "The sums count the calculated bands' states within 1.2 eV of the band edges, with BoltzTraP2's limit on the Fermi function's argument (fd._FD_XMAX) set to 60. For the second set, our script finds the mean squared velocity at each energy in bins of 0.005 meV, on up to eight randomly shifted k-meshes.", "BoltzTraP2 interpolated the bands from 504 k-points that symmetry leaves distinct, and misses further points near the edges by about 1 meV. The crystal's lattice planes lie up to 9.7 Å apart, so each k-point near a band edge was put on a line of 16 across the zone, at right angles to those planes. As a check, the sums were repeated with lines of half as many, and with a Fourier series that is smoother from one line to the next, each time with other random shifts. That changes the given tables of Seebeck coefficients and conductivities by 5% or less, with a coefficient's size taken as at least 86 μV/K and at most 500. The values along an axis are null wherever it conducts under 2% as well as the best, since the fit's errors of a few meV can exceed the bands' own dispersion along it.", "The values without an axis are for grains of all orientations side by side. In so low a symmetry the axes are the conductivity's principal ones, which are found anew at each doping and temperature. It can conduct under 5% as well along the third as it does at best, so the coefficient there is of little use.", "The highest power factor is sought among the dopings of 10¹⁷ to 10²¹ per cm³ that give the coefficient the carriers' own sign, and leave the Fermi level within 0.5 eV of the gap. At 600 and 900 K it is still rising at one of those limits."]}, "run_times": {"this_property": ["r²SCAN single point (44 atoms, 24 k-points): 18 s on 4 vCPUs (AMD EPYC).", "r²SCAN single point (44 atoms, 100 k-points): 43 s on 16 vCPUs (Intel Xeon).", "r²SCAN single point with band energies, 3 runs (44 atoms, 24 k-points): from 14 s (bands at 20 k-points) to 28 s (bands at 88 k-points) on 16 vCPUs (AMD EPYC), summing to 57 s.", "r²SCAN+SOC single point with band energies, 4 runs (44 atoms, 24 k-points): from 16 s (bands at 7 k-points) to 2.7 min (bands at 63 k-points) on 16 vCPUs, summing to 5.3 min.", "Gaussian-process model of a hybrid's correction to the bands, 3 runs: 1 to 3 s each on 4 vCPUs (AMD EPYC), summing to 6 s.", "HSE06+SOC single point with band energies, 3 runs (44 atoms, 12 k-points, light settings): from 3.1 min (bands at 9 k-points) to 6.0 min (bands at 12 k-points) on 32 vCPUs (Intel Xeon), summing to 12 min.", "r²SCAN+SOC single point with band energies, 5 runs (44 atoms, 24 k-points): from 1.9 min (bands at 78 k-points) to 3.5 min (bands at 77 k-points) on 16 vCPUs (Intel Xeon), summing to 13 min.", "BoltzTraP2, band interpolation and Boltzmann transport, 3 runs (44 atoms, 36 bands): from 27 s (280 irreducible k-points) to 39 s (504 irreducible k-points) on 4 vCPUs (AMD EPYC), summing to 97 s.", "BoltzTraP2, band interpolation and search for valleys (44 atoms, 36 bands, 124 irreducible k-points): 2 s on 4 vCPUs (AMD EPYC).", "Together these used 12 vCPU-hours."]}}